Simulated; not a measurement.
{"formula": "C4H6Cl4N2Te", "space_group": "P-1", "property": "band gap under pressure", "method": {"name": "r²SCAN+rVV10, from cells of slightly less and more volume with the shape and atoms relaxed, at 0 K", "program": "dft", "known_error": "In our tests of r²SCAN on nine mostly stiff crystals without moments, the gap's dE/d ln V was on average 1.0 eV from the measured one and its dE/dP 7 meV per GPa, though a soft crystal's error per GPa can be many times that."}, "notes": ["Its molecules, chains or layers are only weakly bound to one another, so the modulus, and any slope per GPa, is rough.", "The slopes leave out spin–orbit coupling, which can change them.", "The remaining notes are on the crystal's structure and ground state.", "In a crystal of molecules, the gap in r²SCAN+rVV10 was typically 35 to 45% narrower than by G₀W₀ in our tests.", "With spin–orbit coupling a gap in r²SCAN+rVV10 is usually too narrow, so it needn't be nearer the real one than the gap without."], "values": {"gap_slope_with_pressure_meV_per_GPa": -126, "gap_slope_with_log_volume_eV": 1.3, "least_direct_gap_slope_with_log_volume_eV": 1.27, "hydrostatic_bulk_modulus_GPa": 10.3}, "structure": {"cell": {"a": 5.844, "b": 7.284, "c": 12.419, "alpha": 89.24, "beta": 89.24, "gamma": 84.47}, "sites": [["C", "2i", 0.0086, 0.1043, 0.1174], ["C", "2i", 0.0358, 0.7612, 0.4944], ["C", "2i", 0.148, 0.2366, 0.4273], ["C", "2i", 0.1915, 0.7716, 0.9061], ["H", "2i", 0.098, 0.1702, 0.3541], ["H", "2i", 0.1586, 0.6873, 0.977], ["H", "2i", 0.185, 0.3772, 0.4075], ["H", "2i", 0.2335, 0.6822, 0.8375], ["H", "2i", 0.3019, 0.1602, 0.4599], ["H", "2i", 0.3364, 0.851, 0.9216], ["N", "2i", 0.171, 0.0056, 0.1343], ["N", "2i", 0.1851, 0.7589, 0.4326], ["Te", "2i", 0.4246, 0.7546, 0.2488], ["Cl", "2i", 0.2191, 0.5006, 0.1745], ["Cl", "2i", 0.3372, 0.2612, 0.9053], ["Cl", "2i", 0.3415, 0.4703, 0.654], ["Cl", "2i", 0.3499, -0.0008, 0.6774]], "relaxed_in": "r²SCAN+rVV10", "starting_structure": "a measured one from the Crystallography Open Database"}, "ground_state": {"method": "r²SCAN+rVV10", "program": "dft", "energy_above_hull_meV_per_atom": 273, "band_gap_eV": 3.52, "band_gap_with_spin_orbit_eV": 3.38, "magnetic_order": "none"}, "notes_on_the_results": {"notes": ["With 2% less and more volume (steps of 0.02 in ln V), and the shape and atoms relaxed, the pressure changes by +0.22 and −0.19 GPa, which is a bulk modulus of 10.3 GPa. Each 1% of volume changes a by 0.54%, b by 0.30% and c by 0.15%, and the angles too.", "The r²SCAN+rVV10 gap changes by −26 meV when squeezed and by +26 meV when stretched, so dE/d ln V is 1.30 eV and dE/dP is −126.1 meV per GPa.", "The least direct gap changes by −25 meV when squeezed and by +26 meV when stretched, so its dE/d ln V is 1.27 eV and its dE/dP is −123.4 meV per GPa.", "The remaining notes are on the crystal's structure and ground state.", "Its volume ends 5% smaller than in the measured structure from which it began. The calculation leaves out thermal and zero-point expansion."]}, "run_times": {"this_property": ["r²SCAN+rVV10 relaxation in a fixed cell, 11 runs (34 atoms, 80 k-points): from 18 s (1 step) to 99 s (8 steps) on 16 vCPUs, summing to 8.9 min.", "r²SCAN+rVV10 single point with band energies, 3 runs (34 atoms, 24 k-points, bands at 37 k-points): 10 to 20 s each on 16 vCPUs, summing to 40 s.", "Together these used 2.6 vCPU-hours."]}}